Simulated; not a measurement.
{"formula": "FeTa2O6", "space_group": "Pbcn", "property": "Bader charges", "method": {"name": "r²SCAN+U (U = 2.5 eV on Fe), with Bader's analysis of the density", "program": "our DFT code", "known_error": "In our tests on over 100 crystals, our DFT code's and VASP's mean charges of an element differed by 0.01 e in the median, and by about 0.3 e at most, in perchlorates, where our DFT code's match a calculation with all the electrons."}, "notes": ["Sites are numbered by element in the order of the structure's list, and are given only where an element's atoms differ by 0.05 e or more.", "A Bader charge is not an oxidation state: in a salt it's usually smaller, and in an alloy it also counts how the atoms share the space.", "Our own script averages the atoms' charges, and gives any maximum of the density on a bond between two like atoms of a non-metal or metalloid to those atoms.", "The values leave out spin–orbit coupling.", "The remaining notes are on the crystal's structure and ground state.", "In our tests on oxides, the gap in r²SCAN with a U missed measured ones by 0.5 eV on average, and was about as often too wide as too narrow.", "r²SCAN+U can choose the wrong magnetic order, or give one to a crystal that really has none."], "caution": "The crystal's structure or ground state is in some doubt; see the notes after the results.", "structure": {"cell": {"a": 14.347, "b": 5.785, "c": 5.039}, "sites": [["Fe", "4c", 0, 0.162, 0.25], ["Ta", "8d", 0.1613, 0.3235, 0.7639], ["O", "8d", 0.081, 0.1199, 0.9168], ["O", "8d", 0.099, 0.3985, 0.4364], ["O", "8d", 0.245, 0.3748, 0.0897]], "relaxed_in": "r²SCAN+U (U = 2.5 eV on Fe)", "starting_structure": "a guess, made by putting other elements into a known structure and scaling its cell"}, "values": {"mean_charges_e": {"Fe": 1.56, "Ta": 3.0, "O": -1.26}, "charges_of_unlike_sites_e": {"O1": -1.21, "O2": -1.26, "O3": -1.31}, "mean_basin_volumes_Å3": {"Fe": 9.5, "Ta": 9.3, "O": 12.7}}, "ground_state": {"method": "r²SCAN+U", "program": "our DFT code", "energy_above_hull_meV_per_atom": 7, "magnetic_order": "ferromagnetic", "kind_of_order_is_decided_in_this_method": false}, "notes_on_the_results": {"notes": ["The remaining notes are on the crystal's structure and ground state.", "The crystal lies 7 meV per atom above another structure of this formula, a measured one (COD 9012189) in space group P4_2/mnm.", "The magnetic order is undecided, since the lowest states are too close to rank with confidence.", "The gap depends on the order: in r²SCAN+U and on the same k-points, another state, with opposed spins and no net moment, has a gap that is 0.13 eV wider."]}, "run_times": {"this_property": ["Our DFT code, r²SCAN+U single point with Bader charges (36 atoms, 96 k-points, spin-polarised): 2.1 min on 16 vCPUs (Intel Xeon)."]}}